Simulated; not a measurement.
{"formula": "La2CrPd3As4", "space_group": "P-4m2", "property": "Bader charges", "method": {"name": "r²SCAN, with Bader's analysis of the density", "program": "our DFT code", "known_error": "In our tests on over 100 crystals, our DFT code's and VASP's mean charges of an element differed by 0.01 e in the median, and by about 0.3 e at most, in perchlorates, where our DFT code's match a calculation with all the electrons."}, "notes": ["Sites are numbered by element in the order of the structure's list, and are given only where an element's atoms differ by 0.05 e or more.", "A Bader charge is not an oxidation state: in a salt it's usually smaller, and in an alloy it also counts how the atoms share the space.", "Our own script averages the atoms' charges, and gives any maximum of the density on a bond between two like atoms of a non-metal or metalloid to those atoms.", "Electrons between the atoms, as in an electride, count as an atom's unless the density has a maximum there.", "The remaining notes are on the crystal's structure and ground state.", "r²SCAN puts the magnetic metals Cr, Fe and Co too low in energy beside many of their compounds, so one that has been made can seem unstable, most of all where that element is among its competing phases.", "r²SCAN can give a metal moments that are too large, or that the real one lacks, and can choose the wrong order."], "values": {"mean_charges_e": {"La": 1.62, "Cr": 0.69, "Pd": -0.49, "As": -0.62}, "charges_of_unlike_sites_e": {"As1": -0.33, "As2": -0.33, "As3": -0.91}, "mean_basin_volumes_Å3": {"La": 22.1, "Cr": 14.1, "Pd": 19.1, "As": 20.8}}, "structure": {"cell": {"a": 4.443, "c": 10.065}, "sites": [["La", "2g", 0, 0.5, 0.2576], ["Cr", "1a", 0, 0, 0], ["Pd", "1b", 0.5, 0.5, 0], ["Pd", "2g", 0, 0.5, 0.6173], ["As", "1c", 0.5, 0.5, 0.5], ["As", "1d", 0, 0, 0.5], ["As", "2g", 0, 0.5, 0.8668]], "relaxed_in": "r²SCAN", "starting_structure": "a calculated one from the Alexandria database"}, "ground_state": {"method": "r²SCAN", "program": "our DFT code", "energy_above_hull_meV_per_atom": 56, "magnetic_order": "ferromagnetic"}, "run_times": {"this_property": ["Our DFT code, r²SCAN single point with Bader charges (10 atoms, 512 k-points, spin-polarised): 47 s on 16 vCPUs (AMD EPYC)."]}}